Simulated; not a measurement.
{"formula": "AgAlSe2", "space_group": "I-42d", "property": "relaxed structure and ground state", "method": {"name": "r²SCAN-L", "program": "VASP 6.6.1", "in_general": "The crystal is relaxed with density functional theory in VASP, a plane-wave PAW code, using r²SCAN-L, a meta-GGA functional that takes the density's Laplacian in place of the orbitals' kinetic energy, with spin. DFT starts from a learned potential's guess (PET-MAD or PET-OMat) where that lies near the starting structure, and from the starting structure too where the guess goes far. A few collinear magnetic orders are tried wherever a moment survives, and the relaxation keeps the starting symmetry unless such an order lowers it. All this is at 0 K, for perfectly ordered crystals, without zero-point energy, spin–orbit coupling, a Hubbard U or long-range dispersion forces. VASP gives the energies, forces and stresses, and our own optimiser moves the atoms and the cell, with the stress corrected for the finite cutoff. With moments it converges badly in VASP at these settings. In our tests on 16 small magnets a tenth of its runs failed, and only four crystals had a result after four or more hours on 16 CPUs. Four elements that it doesn't take here converged in it to energies that seem too low by over 0.1 eV per atom, and a compound could do the same.", "caveats": ["In our tests this functional took one or more elements, which it isn't run on, to energies that seem too low by over 0.1 eV per atom. A compound could do the same."]}, "values": {"volume_Å3_per_atom": 24.8, "density_g_per_cm3": 4.9, "formation_energy_eV_per_atom": -0.702, "band_gap_eV": 1.58, "least_direct_gap_eV": 1.58, "magnetic_order": "none"}, "structure": {"cell": {"a": 6.048, "c": 10.849}, "sites": [["Ag", "4a", 0, 0, 0], ["Al", "4b", 0, 0, 0.5], ["Se", "8d", 0.2903, 0.25, 0.125]], "relaxed_in": "r²SCAN-L", "starting_structure": "a measured one from the Crystallography Open Database", "before_relaxation": {"space_group": "I-42d", "cell": {"a": 5.956, "c": 10.75}, "sites": [["Ag", "4a", 0, 0, 0], ["Al", "4b", 0, 0, 0.5], ["Se", "8d", 0.27, 0.25, 0.125]]}}, "measured": ["Measured at an unlisted temperature: a = 5.956 Å and c = 10.750 Å (Hahn et al., Zeitschrift für anorganische und allgemeine Chemie, 1953; COD 1509160). The relaxed volume is 4.1% larger. In the measured cell, the relaxed fractional coordinates put every atom within 0.13 Å of its measured place. One Ag atom's 4 nearest Se in the measured crystal lie at a mean of 2.57 Å, and in the relaxed one the same atoms lie at a mean of 2.68 Å. Either the calculation or the measurement may be at fault, since published coordinates are often much less sure than the cell."], "notes_on_the_results": {"notes": ["Relaxed AgAlSe₂: space group I-42d, 8 atoms in the primitive cell, 24.80 Å³ per atom, 4.90 g/cm³", "Neighbours: Ag has 4 Se at 2.68 Å [AgSe₄ tetrahedron, angles 105 to 119°]. Al has 4 Se at 2.39 Å [AlSe₄ tetrahedron]. Se has 2 Al at 2.39 Å (116° apart) and 2 Ag at 2.68 Å.", "Formation energy: −0.702 eV per atom, from fcc Ag (space group Fm-3m), fcc Al (space group Fm-3m) and trigonal Se (space group P3_121).", "Magnetism: no moments survive from a start with parallel spins.", "Band gap (r²SCAN-L): 1.58 eV, direct, at Γ."]}, "run_times": {"this_calculation": ["VASP, r²SCAN-L single point, 2 runs (8 atoms): 1.9 min (3×3×3 k-mesh, spin-polarised, light settings) and 9.0 min (5×5×5 k-mesh) on 4 vCPUs.", "The learned potential PET-OMat, finite-difference Hessian to precondition DFT's relaxation (8 atoms): 17 s on 4 vCPUs (Intel Xeon).", "VASP, r²SCAN-L relaxation (8 atoms, 3×3×3 k-mesh, 3 steps): 8.0 min on 4 vCPUs (Intel Xeon).", "VASP, r²SCAN-L single point with band energies (8 atoms, 75 k-points, bands at 52 k-points): 3.5 min on 16 vCPUs (AMD EPYC).", "Together these used 2.2 vCPU-hours."]}}